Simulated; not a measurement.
{"formula": "CdSnP2", "space_group": "I-42d", "property": "relaxed structure and ground state", "method": {"name": "rev-vdW-DF2", "program": "VASP 6.6.1", "in_general": "The crystal is relaxed with density functional theory in VASP, a plane-wave PAW code, using rev-vdW-DF2, a nonlocal van der Waals functional, with spin. DFT starts from a learned potential's guess (PET-MAD or PET-OMat) where that lies near the starting structure, and from the starting structure too where the guess goes far. A few collinear magnetic orders are tried wherever a moment survives, and the relaxation keeps the starting symmetry unless such an order lowers it. All this is at 0 K, for perfectly ordered crystals, without zero-point energy, spin–orbit coupling or a Hubbard U. VASP gives the energies, forces and stresses, and our own optimiser moves the atoms and the cell, with the stress corrected for the finite cutoff."}, "values": {"volume_Å3_per_atom": 25.71, "density_g_per_cm3": 4.73, "formation_energy_eV_per_atom": -0.093, "band_gap_eV": 0.22, "least_direct_gap_eV": 0.22, "magnetic_order": "none"}, "structure": {"cell": {"a": 5.942, "c": 11.653}, "sites": [["Cd", "4a", 0, 0, 0], ["Sn", "4b", 0, 0, 0.5], ["P", "8d", 0.2549, 0.25, 0.125]], "relaxed_in": "rev-vdW-DF2", "starting_structure": "a calculated one from the Materials Project", "before_relaxation": {"space_group": "I-42d", "cell": {"a": 5.931, "c": 11.618}, "sites": [["Cd", "4a", 0, 0, 0], ["Sn", "4b", 0, 0, 0.5], ["P", "8d", 0.2582, 0.25, 0.125]]}}, "notes_on_the_results": {"notes": ["Relaxed CdSnP₂: space group I-42d, 8 atoms in the primitive cell, 25.71 Å³ per atom, 4.73 g/cm³", "Neighbours: Cd has 4 P at 2.57 Å [CdP₄ tetrahedron]. Sn has 4 P at 2.54 Å [SnP₄ tetrahedron]. P has 2 Sn at 2.54 Å and 2 Cd at 2.57 Å.", "Formation energy: −0.093 eV per atom, from hcp Cd (space group P6_3/mmc), grey Sn (space group Fd-3m) and black P (space group Cmce; measured enthalpies start from red P or else from white P, which lies higher).", "Magnetism: no moments survive from a start with parallel spins.", "Band gap (rev-vdW-DF2): 0.22 eV, direct, at Γ."]}, "run_times": {"this_calculation": ["VASP, rev-vdW-DF2 single point, 3 runs (8 atoms): from 38 s (3×3×3 k-mesh, spin-polarised, light settings) to 62 s (128 k-points) on 16 vCPUs, summing to 2.4 min.", "The learned potential PET-OMat, finite-difference Hessian to precondition DFT's relaxation (8 atoms): 11 s on 4 vCPUs (AMD EPYC).", "VASP, rev-vdW-DF2 relaxation (8 atoms, 75 k-points, 3 steps): 92 s on 16 vCPUs (AMD EPYC).", "VASP, rev-vdW-DF2 single point with band energies (8 atoms, 5×5×5 k-mesh, bands at 76 k-points): 1.7 min on 16 vCPUs (AMD EPYC).", "Together these used 91 vCPU-minutes."]}}